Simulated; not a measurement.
{"material": "amorphous As₂₁Ga₁₃Te₆₆", "family": "chalcogenide glasses", "design": {"Ge": 0, "As": 21, "Sb": 0, "Si": 0, "Ga": 13, "chalcogens": {"Te": 100}}, "nominal_atomic_percent": {"As": 21, "Ga": 13, "Te": 66.0}, "method": "A learned potential (a NEP fitted to r²SCAN-D3) cooled 16 melts of about 400 atoms from 1400 K at 0.5 K/ps in LAMMPS. The melts were cooled under 0.1 GPa, which was then released. The densities and neighbours are the potential's, at 300 K, over the 16 that stayed amorphous. The mean coordination counts an atom's neighbours, which lie within 1.18 times the sum of the covalent radii. The neighbours are counted in the same way. The rest are means over small cells, which the potential quenched faster. r²SCAN-D3 in the DFT code relaxed the atoms without spin, in a cell whose volume the potential had set, and HSE06 was run on the result. A gap lies between a cell's highest filled and lowest empty levels at Γ. The gap without tail states leaves about four orbitals per hundred atoms out of each band. The formation energy is from the elements' crystals, with no correction. The quench is many orders of magnitude faster than any real melt's, and the glass has no hydrogen or pores, so a deposited film may be denser or lighter. This composition may crystallise or unmix when it is really melted. In tests r²SCAN-D3 lowered the potential's resting cells by 20 to 75 meV/atom, so the potential's structures are approximate.", "check_against_measurements": {"summary": "This method's density was compared with 44 bulk chalcogenide glasses. It was 5% low on average and 12% low at worst, and a change between any two was off by 4.4% (root mean square). Between like glasses of one series it did no better than keeping the volume of an atom constant. The error follows the composition, for a reason that is unchecked. Ge–As–Se glasses with at most 25% Ge and at least 60% Se were 6 to 10% too light and GeS₂ 12%, while selenides with 33 to 40% Ge were within 2%, glasses with Ga within about 3%, and tellurides 0 to 5% too light. The number density is the same quantity over the known mean mass, so it has the same errors. No deposited film was compared, and nor was any gap, formation energy or coordination number.", "properties": {"density": {"bar": "met", "least_change_taken_as_resolved": "13%"}, "number density": {"bar": "met", "least_change_taken_as_resolved": "13%"}}}, "density_g_per_cm3": {"mean": 5.366, "standard_error": 0.005}, "atoms_per_nm3": {"mean": 29.645, "standard_error": 0.026}, "mean_coordination": {"mean": 2.65, "standard_error": 0.006}, "formation_energy_ev_per_atom": {"mean": -0.021, "standard_error": 0.002}, "r2scan_gap_ev": {"mean": 0.492, "standard_error": 0.068}, "r2scan_gap_without_tail_states_ev": {"mean": 0.968, "standard_error": 0.033}, "hse06_gap_ev": {"mean": 0.712, "standard_error": 0.103}, "hse06_gap_without_tail_states_ev": {"mean": 1.3, "standard_error": 0.039}, "each_glass_density_g_per_cm3": [5.39, 5.368, 5.38, 5.39, 5.355, 5.367, 5.375, 5.351, 5.312, 5.365, 5.364, 5.363, 5.369, 5.373, 5.386, 5.356], "neighbours": {"As": {"As": {"number": 0.951, "distance_angstrom": 2.521}, "Ga": {"number": 0.058, "distance_angstrom": 2.511}, "Te": {"number": 2.034, "distance_angstrom": 2.675}}, "Ga": {"As": {"number": 0.094, "distance_angstrom": 2.511}, "Te": {"number": 3.906, "distance_angstrom": 2.645}}, "Te": {"As": {"number": 0.647, "distance_angstrom": 2.675}, "Ga": {"number": 0.769, "distance_angstrom": 2.645}, "Te": {"number": 0.843, "distance_angstrom": 2.9}}}, "small_cells": {"asked": 6, "relaxed": 6, "with_hse06": 6, "whose_relaxation_ended_early": 0, "with_crystalline_order": 0}, "run_times": ["a learned potential's quench at 0.5 K/ps in LAMMPS, 4 melts to a run, 4 runs (400 atoms): 4,059 to 4,099 s each on 4 vCPUs (Intel Xeon).", "a learned potential's quench of 6 small cells in LAMMPS (82 atoms): 199 s on 4 vCPUs (AMD EPYC).", "r²SCAN-D3 relaxation, 6 runs (77 to 82 atoms): 182 to 665 s each on 16 vCPUs (AMD EPYC, Intel Xeon).", "r²SCAN-D3 single point, 6 runs (77 to 82 atoms): 10 to 62 s each on 16 vCPUs (AMD EPYC, Intel Xeon).", "HSE06 single point, 6 runs (77 to 82 atoms): 24 to 109 s each on 16 vCPUs (AMD EPYC, Intel Xeon)."]}